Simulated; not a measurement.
{"reaction": "LaCl3(PH3) → LaCl3 + PH3", "what": "Loss of PH3 from trichloro(phosphine)lanthanum as a neutral molecule, in the gas", "ligands": {"PH3": "phosphine"}, "about": "Each species is calculated as one uncharged molecule in vacuum, in its lowest form found, whatever its form in a real solid, liquid or vapour. Molecules are chosen to fill series, and some have never been made.", "series": ["Loss of PH3 from MCl3(PH3) as a neutral molecule, in the gas", "Loss of L from LaCl3L as a neutral molecule, in the gas"], "method": {"program": "The DFT code, in Gaussian basis sets, with all electrons and scalar relativity (X2C).", "structures": "Shapes, conformers and spins were searched with the learned potential OrbMol-v2. The lowest few of each spin were then relaxed in PBE0-D3(BJ), which also gave the harmonic vibrations. That used x2c-TZVPPall on C and H, and the energies' basis on other atoms.", "energies": "Single points on those structures, each with a search for lower electronic states, in x2c-TZVPPall (quadruple zeta from K on) with added diffuse functions, and with no counterpoise correction. Open shells are unrestricted, and so is a singlet where that lowers it. Each species has the spin that is lowest in ωB97M-V, which is the main method. ωB97M(2) is a double hybrid.", "CCSD(T)": "On restricted Hartree–Fock orbitals, in x2c-TZVPPall, plus MP2's change on going to x2c-QZVPPall with added diffuse functions. Hf to Hg instead have cc-pwCVTZ-PP and cc-pwCVQZ-PP, with core potentials. The valence is correlated, with any shells just under it, and the rest is frozen. It isn't extrapolated to a complete basis.", "thermal_terms": "An ideal gas at 1 bar, of rigid rotors with PBE0-D3(BJ)'s unscaled harmonic vibrations. The entropy of modes under about 100 cm⁻¹ is damped by Grimme's formula. Only one conformer counts, so entropies and free energies of floppy molecules are rough. All the methods share these terms, and the spin–orbit shift.", "charges_and_bond_orders": "Intrinsic charges and spin populations come from the DFT code's own form of intrinsic atomic orbitals, and bond orders are Wiberg–Mayer indices in similar orbitals.", "spin_orbit_coupling": "Its shift is that of self-consistent two-component PBE0, in a triple-zeta basis with spin–orbit core potentials on heavy atoms. A light degenerate radical has its first-order lowering instead, and a free F, Cl or Br atom has its hydride's shift plus that lowering (an atom's from the DFT code's built-in PBE atom)."}, "check_against_measurements": "This reaction counts as unchecked, as the check had too few cases like it. On 25 measured binding enthalpies of neutral ligands (mostly CO on transition metals, and amines and ethers on group 13), ωB97M-V is off by a mean of 13 kJ/mol (12%), and misses the marks that were set beforehand.", "check_of_the_search": "Of 139 random reactions that were searched again, with 2.5 times the effort and other random starts, 0 of 263 species and 2 of 32 saddles came out over 4 kJ/mol lower. The largest fall in a barrier was 41 kJ/mol (13%). The reaction enthalpies moved by a mean of 0.1 kJ/mol (0.04%). That leaves out 1 whose repeat hadn't ended.", "products_less_reactants": {"enthalpy_at_298_K_kJ_per_mol": {"ωB97M-V": 62.2, "PBE0-D3(BJ)": 66.5, "r²SCAN-D4": 61.9, "ωB97M(2)": 66.2, "CCSD(T)": 65.9}, "agreement": "The 5 values agree on its sign. They span 5 kJ/mol, or 8% of ωB97M-V's.", "its_parts_kJ_per_mol": {"ωB97M-V electronic energy": 69.0, "spin–orbit shift": 0.0, "PBE0-D3(BJ) zero-point energy": -6.3, "heating to 298 K": -0.5}, "PBE0-D3(BJ)_entropy_at_298_K_J_per_mol_K": 134, "ωB97M-V_Gibbs_energy_at_1_bar_kJ_per_mol": {"298 K": 22, "500 K": -7, "700 K": -35}, "D3(BJ)_dispersion's_part_of_PBE0's_value_kJ_per_mol": 11.3}, "the_broken_bond_in_PBE0-D3(BJ)": {"ligand": "PH3", "distances_Å": {"La–P": 3.083}, "bond_order": 0.46, "relaxed_force_constant_N_per_m": 40, "ligand's_intrinsic_charge_e": 0.24, "ligand's_Bader_charge_e": 0.1, "electronic_energy_to_part_the_unrelaxed_fragments_kJ_per_mol": 78, "their_relaxation_afterwards_kJ_per_mol": {"the rest": -1, "the ligand": -5}}, "ceilings_on_the_rate": {"method": "A rough ceiling, as no path was searched: the equilibrium constant, times the rate at which the two products would rejoin if every collision of hard spheres 5 Å across did so, and at most kT/h. A barrier to rejoining, a change of spin or the need to line up makes the real rate lower, perhaps by powers of ten. It's the forward rate alone, in the high-pressure limit, so a small molecule at a reactor's pressure can be far slower, and a surface far faster. The rates aren't checked against measurements, and an error of 10 kJ/mol changes one 8-fold at 300 °C. The methods share their entropies, whose error can be tenfold too, and isn't in the spread.", "200 °C": {"log10_of_the_rate_per_s": {"ωB97M-V": 10.2, "PBE0-D3(BJ)": 9.7, "r²SCAN-D4": 10.2, "ωB97M(2)": 9.7, "CCSD(T)": 9.8}, "spread_across_methods_in_powers_of_ten": 0.5, "in_ωB97M-V": {"set_by": "the products' parting", "ΔH_kJ_per_mol": 60, "log10_of_the_prefactor_of_exp(−ΔH/RT)_per_s": 16.8}}, "300 °C": {"log10_of_the_rate_per_s": {"ωB97M-V": 11.4, "PBE0-D3(BJ)": 11.0, "r²SCAN-D4": 11.4, "ωB97M(2)": 11.0, "CCSD(T)": 11.0}, "spread_across_methods_in_powers_of_ten": 0.4, "in_ωB97M-V": {"set_by": "the products' parting", "ΔH_kJ_per_mol": 58, "log10_of_the_prefactor_of_exp(−ΔH/RT)_per_s": 16.7}}, "400 °C": {"log10_of_the_rate_per_s": {"ωB97M-V": 12.2, "PBE0-D3(BJ)": 11.9, "r²SCAN-D4": 12.2, "ωB97M(2)": 11.9, "CCSD(T)": 11.9}, "spread_across_methods_in_powers_of_ten": 0.4, "in_ωB97M-V": {"set_by": "the products' parting", "ΔH_kJ_per_mol": 56, "log10_of_the_prefactor_of_exp(−ΔH/RT)_per_s": 16.6}}}, "species": [{"species": "LaCl3(PH3)", "name": "trichloro(phosphine)lanthanum", "formula": "H3Cl3LaP", "spin": "singlet", "starts_relaxed": {"by the learned potential": 32, "by DFT, until clearly higher": 5}, "in_PBE0-D3(BJ)": {"bonds_to_the_centre": [{"ligand": "Cl", "count": 3, "distances_Å": {"La–Cl": 2.594}, "bond_order": 0.96, "relaxed_force_constant_N_per_m": 147, "ligand's_intrinsic_charge_e": -0.43}, {"ligand": "PH3", "count": 1, "distances_Å": {"La–P": 3.083}, "bond_order": 0.46, "relaxed_force_constant_N_per_m": 40, "ligand's_intrinsic_charge_e": 0.24}], "angles_degrees": {"Cl–La–Cl": [119], "Cl–La–P": [85]}, "centre's_charge_e": {"intrinsic": 1.05, "Bader": 2.06}, "dipole_moment_D": 1.44, "highest_filled_level_eV": -8.55, "orbital_gap_eV": 6.98, "zero_point_energy_kJ_per_mol": 75.7, "entropy_at_298_K_J_per_mol_K": 434, "strongest_harmonic_infrared_bands_[cm⁻¹,km/mol]": [[175, 11], [299, 49], [318, 213], [978, 57], [2485, 13]], "atoms_Å": "La 0.000 0.000 0.000; Cl 2.179 -1.197 -0.743; Cl -1.138 1.668 -1.628; Cl -0.644 0.030 2.514; P 1.858 2.355 0.715; H 2.868 2.163 1.679; H 2.652 2.933 -0.295; H 1.303 3.540 1.238"}}, {"species": "LaCl3", "name": "lanthanum trichloride", "formula": "Cl3La", "spin": "singlet", "starts_relaxed": {"by the learned potential": 16, "by DFT, until clearly higher": 3}, "in_PBE0-D3(BJ)": {"bonds_to_the_centre": [{"ligand": "Cl", "count": 3, "distances_Å": {"La–Cl": 2.573}, "bond_order": 1.01, "relaxed_force_constant_N_per_m": 160, "ligand's_intrinsic_charge_e": -0.4}], "angles_degrees": {"Cl–La–Cl": [119]}, "centre's_charge_e": {"intrinsic": 1.2, "Bader": 2.11}, "dipole_moment_D": 1.69, "highest_filled_level_eV": -8.9, "orbital_gap_eV": 6.33, "zero_point_energy_kJ_per_mol": 6.7, "entropy_at_298_K_J_per_mol_K": 358, "strongest_harmonic_infrared_bands_[cm⁻¹,km/mol]": [[311, 1], [326, 297]], "atoms_Å": "La 0.000 0.000 0.000; Cl 1.425 -1.490 -1.539; Cl 0.240 2.557 -0.159; Cl -1.061 -1.029 2.106"}}, {"species": "PH3", "name": "phosphine", "formula": "H3P", "smiles": "P", "spin": "singlet"}], "run_times": ["search over shapes, conformers and spins, with the learned potential OrbMol-v2, 3 runs (4 to 8 atoms): 8 to 35 s each on 4 vCPUs (AMD EPYC).", "PBE0-D3(BJ) relaxations and vibrations, in the DFT code, 3 runs (4 to 8 atoms): 8 to 1,141 s each on 4 vCPUs (AMD EPYC).", "single points in four functionals, with PBE0's charges and bond orders, in the DFT code, 3 runs (4 to 8 atoms): 8 to 157 s each on 4 vCPUs (AMD EPYC, Intel Xeon).", "PBE0 single points without and with spin–orbit coupling, in the DFT code, 3 runs (4 to 8 atoms): 3 to 22 s each on 4 vCPUs (AMD EPYC).", "CCSD(T) in a triple-zeta basis, and MP2 in a quadruple-zeta one, in the DFT code (8 atoms): 94 s on 16 vCPUs (AMD EPYC).", "CCSD(T) in a triple-zeta basis, and MP2 in a quadruple-zeta one, in the DFT code (4 atoms): 38 s on 8 vCPUs (AMD EPYC).", "CCSD(T) in a triple-zeta basis, and MP2 in a quadruple-zeta one, in the DFT code (4 atoms): 4 s on 4 vCPUs (AMD EPYC).", "PBE0-D3(BJ) single points of the two unrelaxed fragments, in the DFT code (4 atoms): 16 s on 4 vCPUs (AMD EPYC)."]}